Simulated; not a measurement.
{"formula": "TiRh4Al3", "space_group": "P4/mmm", "property": "orbital make-up of the electronic states", "method": {"name": "r²SCAN, with Löwdin's projections of the states", "program": "our DFT code", "known_error": "In our tests on 61 crystals, our DFT code and VASP agreed within 0.05 eV on a centre and 1 point on a share nine times in ten, but another choice of orbitals often changes a share by 10 to 60% of itself, and typically moves a centre by 0.1 eV, or by 0.3 for an early metal's d and 0.7 for a metal's p."}, "notes": ["Our DFT code projects the states on free atoms' orbitals, made orthogonal by Löwdin's method, and our own script averages over energy, so counts and shares are approximate.", "A shell's centre is the mean energy of the middle 80% of its filled states, over all its element's atoms, and its marks are the means around their 10% and 90% points. Its count includes its share of the bonds, so a formally empty shell has one too.", "Energies are from the Fermi level, and states are counted down to −12 eV, or −17 for Ti 3d and Al 3p. A shell may have gaps between its marks, so its centre is a mean and needn't be a level. Weight in a distant band can pull a mark far out, and the centre too.", "Densities of states are of both spins, and are converged to about 5%, except beside narrow peaks and in dips. Those at the Fermi level are averaged over about 0.1 eV, so beside a steep edge they take in its tail.", "The rest of the states lies in shells that aren't named, such as most elements' outer s, or in no orbital, as between the atoms. Most metals' empty p shells aren't projected on, so their neighbours' counts and shares take in part of that weight."], "values": {"filled_shells": {"Ti 3d": {"electrons_per_atom": 2.7, "centre_eV": -3.38, "lower_mark_eV": -5.8, "upper_mark_eV": -0.7}, "Rh 4d": {"electrons_per_atom": 8.4, "centre_eV": -3.69, "lower_mark_eV": -5.8, "upper_mark_eV": -2.0}, "Al 3p": {"electrons_per_atom": 2.1, "centre_eV": -4.61, "lower_mark_eV": -7.8, "upper_mark_eV": -1.7}}, "states_at_the_fermi_level_per_eV_per_atom": 0.51, "mean_states_per_eV_per_atom_in_ranges_from_the_fermi_level": {"−1.5 to 0 eV": 0.22, "−0.3 to 0 eV": 0.35, "0 to 0.3 eV": 0.66, "0 to 1.5 eV": 0.82}, "shares_at_the_fermi_level_percent": {"Rh 4d": 58, "Ti 3d": 19, "Al 3p": 16, "the rest": 6}, "states_at_the_fermi_level_per_eV_per_atom_of_its_element": {"Ti 3d": 0.79, "Rh 4d": 0.59, "Al 3p": 0.22}}, "structure": {"cell": {"a": 4.254, "c": 6.018}, "sites": [["Ti", "1a", 0, 0, 0], ["Rh", "4i", 0, 0.5, 0.2531], ["Al", "1b", 0, 0, 0.5], ["Al", "1c", 0.5, 0.5, 0], ["Al", "1d", 0.5, 0.5, 0.5]], "relaxed_in": "r²SCAN", "starting_structure": "a calculated one from the Alexandria database"}, "ground_state": {"method": "r²SCAN", "program": "our DFT code", "energy_above_hull_meV_per_atom": 11, "magnetic_order": "none"}, "notes_on_the_results": {"notes": ["Within 1.5 eV of the Fermi level the density of states, per eV and atom and averaged over about 0.1 eV, is highest (1.04) at +1.00 eV. Within 1.5 eV of the Fermi level it is lowest (0.13) at −0.70 eV."]}, "run_times": {"this_property": ["Our DFT code, r²SCAN single point with density of states (8 atoms, 384 k-points, 2,816-point k-mesh for the density of states): 12 s on 16 vCPUs (AMD EPYC)."]}}